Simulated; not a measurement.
{"series": "NH₃ splitting across the bonds of amorphous La₂Si₂O₇", "what_changes": "the bond", "about": "These values are gathered from the members' own records, and the series may have further members that aren't given here. A pair of members is compared in the methods that have both. The methods disagree on it if two put it in opposite orders, each by more than any stated margin, and it's otherwise too close to tell if one is within that margin. Signs are counted likewise. A percentage is null where the mean size is within the margin. Agreement between methods doesn't show that they're right.", "quantities": [{"quantity": "the lowest top over the free gas, in eV", "methods_and_checks": ["Plane-wave PAW DFT in VASP 6.6.1, at Γ, in periodic amorphous cells with no surface, which a learned potential quenched or annealed and DFT relaxed. The learned potential PET-MAD searched the bonds, and r²SCAN+rVV10 repeated a few. The other methods are single points at its structures. A molecule H–Y splits across a bond M–X, to give M–Y and X–H. It reacts, with no second one to help it, and energies have no zero-point term. A top is a path's highest saddle, and its barrier counts from the lowest minimum found before it, inside the film. A lowest value is among the few bonds that DFT repeated, and a typical one is a mean over about three near the potential's median. Energies over the free gas include the strain of making room in a cell of fixed volume, which a surface would spare, and which can outweigh the bonds' own energies in a dense film or for a large molecule. At a metal, Y usually ends among several cations, of which M is only one and needn't be the nearest, so a film's different bonds can give much the same products. In a silicate X may have no second Si, so that the reaction there cuts no bridge between two Si. These reactions missed our thin check against measurements: the lowest energies of reaction were about 1.1 eV (530%) too low, the measured ones lay between our lowest and typical ones, and one of three orders was wrong. In small molecules all four functionals put such tops about 0.2 eV (15%) under CCSD(T)'s, so their agreement doesn't bound the error. A typical value is also unsure by about 0.2 eV (11 to 27%), from the choice of bonds. In films with a metal, a harder search moved values by up to 0.4 eV (about half their size), and a large molecule's typical ones by far more."], "agreement": {"margin": 0.1, "all methods": {"on_each_pair's_order": {"agree": 1, "disagree": 0}}, "r²SCAN against r²SCAN+rVV10": {"on_each_pair's_order": {"agree": 1, "disagree": 0}, "mean_difference": 0.335, "mean_absolute_difference_as_percent_of_the_mean_size": 136.7}, "rev-vdW-DF2 against r²SCAN+rVV10": {"on_each_pair's_order": {"agree": 1, "disagree": 0}, "mean_difference": 0.125, "mean_absolute_difference_as_percent_of_the_mean_size": 51.0}, "PBE0-D3(BJ) against r²SCAN+rVV10": {"on_each_pair's_order": {"agree": 1, "disagree": 0}, "mean_difference": 0.075, "mean_absolute_difference_as_percent_of_the_mean_size": 30.6}}}, {"quantity": "the barrier at the bond with the lowest top, in eV", "methods_and_checks": ["Plane-wave PAW DFT in VASP 6.6.1, at Γ, in periodic amorphous cells with no surface, which a learned potential quenched or annealed and DFT relaxed. The learned potential PET-MAD searched the bonds, and r²SCAN+rVV10 repeated a few. The other methods are single points at its structures. A molecule H–Y splits across a bond M–X, to give M–Y and X–H. It reacts, with no second one to help it, and energies have no zero-point term. A top is a path's highest saddle, and its barrier counts from the lowest minimum found before it, inside the film. A lowest value is among the few bonds that DFT repeated, and a typical one is a mean over about three near the potential's median. Energies over the free gas include the strain of making room in a cell of fixed volume, which a surface would spare, and which can outweigh the bonds' own energies in a dense film or for a large molecule. At a metal, Y usually ends among several cations, of which M is only one and needn't be the nearest, so a film's different bonds can give much the same products. In a silicate X may have no second Si, so that the reaction there cuts no bridge between two Si. These reactions missed our thin check against measurements: the lowest energies of reaction were about 1.1 eV (530%) too low, the measured ones lay between our lowest and typical ones, and one of three orders was wrong. In small molecules all four functionals put such tops about 0.2 eV (15%) under CCSD(T)'s, so their agreement doesn't bound the error. A typical value is also unsure by about 0.2 eV (11 to 27%), from the choice of bonds. In films with a metal, a harder search moved values by up to 0.4 eV (about half their size), and a large molecule's typical ones by far more."], "agreement": {"margin": 0.1, "all methods": {"on_each_pair's_order": {"agree": 1, "disagree": 0}}, "r²SCAN against r²SCAN+rVV10": {"on_each_pair's_order": {"agree": 1, "disagree": 0}, "mean_difference": 0.015, "mean_absolute_difference_as_percent_of_the_mean_size": 1.5}, "rev-vdW-DF2 against r²SCAN+rVV10": {"on_each_pair's_order": {"agree": 1, "disagree": 0}, "mean_difference": -0.025, "mean_absolute_difference_as_percent_of_the_mean_size": 2.5}, "PBE0-D3(BJ) against r²SCAN+rVV10": {"on_each_pair's_order": {"agree": 1, "disagree": 0}, "mean_difference": 0.035, "mean_absolute_difference_as_percent_of_the_mean_size": 3.5}}}, {"quantity": "the lowest energy of reaction, in eV", "methods_and_checks": ["Plane-wave PAW DFT in VASP 6.6.1, at Γ, in periodic amorphous cells with no surface, which a learned potential quenched or annealed and DFT relaxed. The learned potential PET-MAD searched the bonds, and r²SCAN+rVV10 repeated a few. The other methods are single points at its structures. A molecule H–Y splits across a bond M–X, to give M–Y and X–H. It reacts, with no second one to help it, and energies have no zero-point term. A top is a path's highest saddle, and its barrier counts from the lowest minimum found before it, inside the film. A lowest value is among the few bonds that DFT repeated, and a typical one is a mean over about three near the potential's median. Energies over the free gas include the strain of making room in a cell of fixed volume, which a surface would spare, and which can outweigh the bonds' own energies in a dense film or for a large molecule. At a metal, Y usually ends among several cations, of which M is only one and needn't be the nearest, so a film's different bonds can give much the same products. In a silicate X may have no second Si, so that the reaction there cuts no bridge between two Si. These reactions missed our thin check against measurements: the lowest energies of reaction were about 1.1 eV (530%) too low, the measured ones lay between our lowest and typical ones, and one of three orders was wrong. In small molecules all four functionals put such tops about 0.2 eV (15%) under CCSD(T)'s, so their agreement doesn't bound the error. A typical value is also unsure by about 0.2 eV (11 to 27%), from the choice of bonds. In films with a metal, a harder search moved values by up to 0.4 eV (about half their size), and a large molecule's typical ones by far more."], "agreement": {"margin": 0.1, "all methods": {"on_each_pair's_order": {"agree": 1, "disagree": 0}}, "r²SCAN against r²SCAN+rVV10": {"on_each_pair's_order": {"agree": 1, "disagree": 0}, "mean_difference": 0.33, "mean_absolute_difference_as_percent_of_the_mean_size": 82.5}, "rev-vdW-DF2 against r²SCAN+rVV10": {"on_each_pair's_order": {"agree": 1, "disagree": 0}, "mean_difference": 0.18, "mean_absolute_difference_as_percent_of_the_mean_size": 45.0}, "PBE0-D3(BJ) against r²SCAN+rVV10": {"on_each_pair's_order": {"agree": 1, "disagree": 0}, "mean_difference": 0.01, "mean_absolute_difference_as_percent_of_the_mean_size": 5.0}}}, {"quantity": "a typical top over the free gas, in eV", "methods_and_checks": ["Plane-wave PAW DFT in VASP 6.6.1, at Γ, in periodic amorphous cells with no surface, which a learned potential quenched or annealed and DFT relaxed. The learned potential PET-MAD searched the bonds, and r²SCAN+rVV10 repeated a few. The other methods are single points at its structures. A molecule H–Y splits across a bond M–X, to give M–Y and X–H. It reacts, with no second one to help it, and energies have no zero-point term. A top is a path's highest saddle, and its barrier counts from the lowest minimum found before it, inside the film. A lowest value is among the few bonds that DFT repeated, and a typical one is a mean over about three near the potential's median. Energies over the free gas include the strain of making room in a cell of fixed volume, which a surface would spare, and which can outweigh the bonds' own energies in a dense film or for a large molecule. At a metal, Y usually ends among several cations, of which M is only one and needn't be the nearest, so a film's different bonds can give much the same products. In a silicate X may have no second Si, so that the reaction there cuts no bridge between two Si. These reactions missed our thin check against measurements: the lowest energies of reaction were about 1.1 eV (530%) too low, the measured ones lay between our lowest and typical ones, and one of three orders was wrong. In small molecules all four functionals put such tops about 0.2 eV (15%) under CCSD(T)'s, so their agreement doesn't bound the error. A typical value is also unsure by about 0.2 eV (11 to 27%), from the choice of bonds. In films with a metal, a harder search moved values by up to 0.4 eV (about half their size), and a large molecule's typical ones by far more."], "agreement": {"margin": 0.1, "all methods": {"on_each_pair's_order": {"agree": 1, "disagree": 0}}, "r²SCAN against r²SCAN+rVV10": {"on_each_pair's_order": {"agree": 1, "disagree": 0}, "mean_difference": 0.33, "mean_absolute_difference_as_percent_of_the_mean_size": 18.1}, "rev-vdW-DF2 against r²SCAN+rVV10": {"on_each_pair's_order": {"agree": 1, "disagree": 0}, "mean_difference": 0.095, "mean_absolute_difference_as_percent_of_the_mean_size": 5.2}, "PBE0-D3(BJ) against r²SCAN+rVV10": {"on_each_pair's_order": {"agree": 1, "disagree": 0}, "mean_difference": 0.05, "mean_absolute_difference_as_percent_of_the_mean_size": 2.7}}}, {"quantity": "a typical energy of reaction, in eV"}]}